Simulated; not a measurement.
{"formula": "Hg2O2HBr", "space_group": "Cmmm", "property": "effective masses", "method": {"name": "r²SCAN without spin–orbit coupling or phonons, as the bare bands' conductivity masses, averaged over each edge's carriers at 300 K", "program": "The DFT code and BoltzTraP2 26.3.1", "known_error": "In our tests against HSE06 with spin–orbit coupling, r²SCAN's mean masses were 8% off for the electrons of 12 semiconductors and 13% off for the holes of nine, which were mostly too light."}, "notes": ["A carrier's mass is the harmonic mean over directions.", "The distance to the next band is the least at one k-point, among the states within 0.1 eV of the edge.", "Spin–orbit coupling on its heavy atoms can change the masses markedly.", "Coordinates of k are in the reciprocal axes of the conventional cell.", "The remaining notes are on the crystal's structure and ground state.", "The gap in r²SCAN is typically 20 to 30% too narrow, by our tests.", "With spin–orbit coupling a gap in r²SCAN is usually too narrow, so it needn't be nearer the real one than the gap without."], "values": {"electron_mass_mₑ": 0.32, "electron_masses_by_direction_mₑ": {"along a": 0.25, "along b": 0.26, "along c": 0.61}, "electron_density_of_states_mass_mₑ": 0.33, "effective_density_of_conduction_states_at_300_K_per_cm3": 4.9e+18, "conduction_bottom_at": "Γ", "distance_to_the_next_conduction_band_eV": 3.81, "hole_mass_mₑ": 1.6, "hole_masses_by_direction_mₑ": {"along c": 1.2, "along b": 1.6, "along a": 2.7}, "hole_density_of_states_mass_mₑ": 1.9, "effective_density_of_valence_states_at_300_K_per_cm3": 6.8e+19, "valence_top_at": "zone-boundary point k = (0, 1, 0)", "distance_to_the_next_valence_band_eV": 0.0}, "structure": {"cell": {"a": 6.961, "b": 8.699, "c": 3.84}, "sites": [["Hg", "4e", 0.25, 0.25, 0], ["O", "4i", 0, 0.1361, 0], ["H", "2a", 0, 0, 0], ["Br", "2c", 0.5, 0, 0.5]], "relaxed_in": "r²SCAN", "starting_structure": "a calculated one from the Alexandria database"}, "ground_state": {"method": "r²SCAN", "program": "dft", "energy_above_hull_meV_per_atom": 45, "magnetic_order": "none"}, "notes_on_the_results": {"notes": ["The remaining notes are on the crystal's structure and ground state.", "The crystal's relaxation began in space group Cmc2_1 with 12 atoms in the primitive cell, and ended within 0.03 Å of the higher symmetry of space group Cmmm."]}, "run_times": {"this_property": ["r²SCAN single point with band energies, 6 runs (6 atoms, 80 k-points): from 8 s (bands at 80 k-points) to 19 s (bands at 209 k-points) on 4 vCPUs (Intel Xeon), summing to 71 s.", "BoltzTraP2, band interpolation and Boltzmann transport (6 atoms, 4 bands, 624 irreducible k-points): 27 s on 4 vCPUs (AMD EPYC).", "Together these used 6.5 vCPU-minutes."]}}